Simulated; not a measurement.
{"formula": "La3AuS6", "space_group": "P-1", "property": "refractive index and optical absorption", "method": {"name": "r²SCAN+rVV10 by independent particles, moved to HSE06's gap, without excitons, local fields, phonons or spin–orbit coupling", "program": "dft", "known_error": "In our tests on 54 crystals with direct gaps over 1.2 eV, it missed the refractive index measured below the gap by 3% on average, while Abbe numbers were about a quarter too high, and absorption near the edge was often only half the measured."}, "notes": ["If p, d or f levels of Au form a band edge, spin–orbit coupling mixes them, which can brighten a weak or forbidden transition, though not one that parity forbids, and can shrink the spread between polarisations. r²SCAN+rVV10 misplaces the f levels of La, so the transitions from or to them are unreliable.", "The onsets share the error of HSE06's gap. In our tests on 150 semiconductors to which it gave 1 to 4 eV, HSE06 missed the measured gap by 0.3 eV on average, and was up to about 1 eV too narrow in ionic ones.", "Coordinates of k are in the reciprocal axes of the conventional cell.", "The remaining notes are on the crystal's structure and ground state.", "The gap in r²SCAN+rVV10 is typically 20 to 30% too narrow, by our tests."], "caution": "Some of these results are doubtful; see the notes after them.", "values": {"refractive_index_at_long_wavelengths": 2.7, "electronic_permittivity": 7.31, "refractive_index_at_589_nm": 3.28, "refractive_index_at_589_nm_by_polarisation": {"at 38° from a": 2.6, "at 32° from c": 3.59, "at 21° from b": 3.57}, "birefringence_at_long_wavelengths": 0.459, "birefringence_at_589_nm": 0.993, "abbe_number": null, "onset_of_direct_absorption_at_1_per_μm_eV": 1.92, "onset_above_band_gap_eV": 0.22, "onset_of_direct_absorption_at_10_per_μm_eV": 2.29, "direct_absorption_at_589_nm_per_μm": 5.5, "efficiency_of_an_ideal_solar_cell_0.5_μm_thick_by_direct_absorption_percent": 21.6}, "structure": {"cell": {"a": 4.56, "b": 6.852, "c": 8.457, "alpha": 92.13, "beta": 103.13, "gamma": 95.32}, "sites": [["La", "1a", 0, 0, 0], ["La", "2i", 0.3675, 0.4611, 0.7233], ["Au", "1b", 0, 0, 0.5], ["S", "2i", 0.1406, 0.2913, 0.3771], ["S", "2i", 0.1724, 0.8114, 0.307], ["S", "2i", 0.4633, 0.7421, 0.9856]], "relaxed_in": "r²SCAN+rVV10", "starting_structure": "a calculated one from the Open Quantum Materials Database"}, "ground_state": {"method": "r²SCAN+rVV10", "program": "dft", "energy_above_hull_meV_per_atom": 112, "magnetic_order": "none"}, "notes_on_the_results": {"notes": ["Every transition is moved up by 0.58 eV, which makes the least direct gap 1.83 eV, as in HSE06. The band gap in HSE06 is 1.70 eV, and without phonons nothing is absorbed between the two.", "The transition across r²SCAN+rVV10's least direct gap, at the zone-boundary point k = (0, 0.5, 0), is forbidden or nearly so: its Kane energy 2|p|²/m is under 0.01 eV. The first transition at that point whose mean Kane energy is 1 eV or more lies 1.80 eV higher.", "Some polarisation reaches 1 per μm at 1.85 eV, and at 2.23 eV all of them do, a spread of 0.37 eV. The first polarisation lies at 39° from c and the last at 40° from a, 87° apart.", "Up to 9 eV, the mean ε₂, smoothed by 0.1 eV, has peaks of 6.2 at 2.7 eV, 10 at 4.8 eV and 7.6 at 7.2 eV.", "Light of 589 nm lies above the direct gap, so the index there is the real part of a complex one, which we haven't tested and which can change fast with the wavelength. The mean index rises by 0.1302 from 656 to 486 nm, for an Abbe number of 17.5, which doesn't count, since the crystal absorbs at or near those wavelengths.", "Sunlight (AM1.5G) offers 22.5 mA/cm² above the band gap of 1.70 eV, of which a film 500 nm thick on a mirror, with no reflection at its front, absorbs 16.9 by direct transitions. With only the radiative loss of a perfect absorber with that gap, a film's efficiency would be 21.6%."]}, "run_times": {"this_property": ["HSE06 single point with band energies (10 atoms, 72 k-points, bands at 5 k-points): 33 s on 16 vCPUs (AMD EPYC).", "r²SCAN+rVV10 single point with independent-particle optics (10 atoms, 72 k-points, 36-point k-mesh for the optics, 127 bands, k·p interpolation between the k-points): 91 s on 4 vCPUs (AMD EPYC).", "r²SCAN+rVV10 single point with independent-particle optics (10 atoms, 72 k-points, 1 k-point for the optics, 52 empty bands): 38 s on 4 vCPUs (AMD EPYC).", "Together these used 17 vCPU-minutes."]}}